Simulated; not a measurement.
{"formula": "Ba2SnTeS5", "space_group": "Cmc2_1", "property": "plasma frequency and Fermi velocity", "method": {"name": "r²SCAN+rVV10", "program": "The DFT code and BoltzTraP2 26.3.1", "known_error": "In our tests on 28 metals, its plasma frequencies missed the measured ones by 13% in the median and were mostly too high, most of all in the magnets Fe and FeSn, at 1.7 and 2.6 times the measured."}, "notes": ["BoltzTraP2 interpolated the bands from 1454 irreducible k-points. The sums over the Fermi surface are at 300 K, without spin–orbit coupling. The plasma frequency is Drude's, unscreened. All electrons are taken to have one mean free path λ, which isn't calculated. Correlations that make electrons heavier are left out."], "caution": "Some of these results are doubtful; see the notes after them.", "values": {"plasma_frequency_eV": 2.94, "rms_fermi_velocity_1e5_m_per_s": 9.18, "resistivity_times_mean_free_path_1e-16_ohm_m2": 52.5, "lowest_plasma_frequency_eV": 0.18, "highest_plasma_frequency_eV": 5.07, "resistivity_times_mean_free_path_along_best_axis_1e-16_ohm_m2": 17.7, "resistivity_times_mean_free_path_along_worst_axis_1e-16_ohm_m2": null}, "structure": {"cell": {"a": 4.601, "b": 17.375, "c": 12.555}, "sites": [["Ba", "4a", 0, 0.1064, 0], ["Ba", "4a", 0, 0.1376, 0.3642], ["Sn", "4a", 0, 0.4448, 0.2589], ["Te", "4a", 0, 0.2159, 0.6433], ["S", "4a", 0, 0.029, 0.6823], ["S", "4a", 0, 0.2893, 0.0509], ["S", "4a", 0, 0.3208, 0.3507], ["S", "4a", 0, 0.3524, 0.6783], ["S", "4a", 0, 0.481, 0.9249]], "relaxed_in": "r²SCAN+rVV10", "starting_structure": "a calculated one from the Alexandria database"}, "ground_state": {"method": "r²SCAN+rVV10", "program": "dft", "energy_above_hull_meV_per_atom": 90, "magnetic_order": "none"}, "notes_on_the_results": {"notes": ["The plasma frequency is 5.07 eV along a, 0.46 along c and 0.18 along b, with a root mean square of 2.94. On their own k-mesh, these sums have 0.11 states per eV and atom at the Fermi level.", "The resistivity times λ is 17.7 × 10⁻¹⁶ Ω m² along a, 1900 along c and 11000 along b, with a harmonic mean of 52.5. A product of over 999 isn't given as a value, since it is only rough, and the k-mesh's noise can make it far too low.", "A plasma frequency under 0.2 eV may be mostly the k-mesh's noise.", "Its free electrons move almost only along one direction. Such a metal often opens a gap by a Peierls distortion, which needs a larger cell or less symmetry than the relaxation allows."]}, "run_times": {"this_property": ["r²SCAN+rVV10 single point with band energies, 10 runs (18 atoms, 120 k-points): from 23 s (bands at 42 k-points) to 98 s (bands at 727 k-points) on 16 vCPUs (AMD EPYC), summing to 10 min.", "BoltzTraP2, band interpolation and Boltzmann transport, 5 runs (18 atoms, 4 bands): from 2 s (42 irreducible k-points) to 10 s (1,454 irreducible k-points) on 4 vCPUs (AMD EPYC), summing to 21 s.", "Together these used 2.7 vCPU-hours."]}}